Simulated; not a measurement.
{"formula": "Ra3UO6", "space_group": "P2_1/c", "property": "relaxed structure and formation energy", "method": {"name": "r²SCAN", "program": "dft", "known_error": "On compounds of Pa to Cm in our tests, with or without rVV10, it missed over 50 measured formation enthalpies by 0.07 to 0.08 eV per atom and 147 volumes by 2.2% on average."}, "notes": ["DFT took every step of the relaxation. No distortion of lower symmetry was looked for, except any that an order of spins or orbitals brings, so the crystal may be unstable against one.", "The values with spin–orbit coupling rest on a further run, with no atom moved. All the others leave it out. With Pa to Cm we haven't tested the coupling's effect on the formation energy against measurement, and it can differ much between functionals and between programs.", "The hull is built from a list of measured and predicted phases of these elements, in the same method. Most of those were relaxed by a learned potential and then loosely by DFT, which in a few left the potential's cell as it was.", "In our tests the cohesive energies of Th to Cm missed by up to 1 eV per atom.", "A label such as Ra1 counts that element's sites, in the structure's order.", "The formation energy is relative to bcc Ra, α-U and O₂ molecules.", "Nearly all the compounds of Ra from which the hull is built are copies of like elements' compounds, so a missing competing phase is likelier than usual.", "Radium and uranium have no stable isotopes, so this crystal is radioactive.", "Where empty 5f levels set the gap, that in r²SCAN can be far narrower than a hybrid functional's, and we haven't tested it against measurement.", "With spin–orbit coupling a gap in r²SCAN is usually too narrow, so it needn't be nearer the real one than the gap without."], "structure": {"cell": {"a": 6.475, "b": 6.631, "c": 11.303, "beta": 125.39}, "sites": [["Ra", "2a", 0, 0, 0], ["Ra", "4e", 0.2366, 0.0374, 0.7472], ["U", "2d", 0.5, 0, 0.5], ["O", "4e", 0.197, 0.1758, 0.4572], ["O", "4e", 0.2609, 0.7454, 0.4332], ["O", "4e", 0.3866, 0.0499, 0.2866]], "relaxed_in": "r²SCAN", "before_relaxation": {"source": "a guess, made by putting other elements into another crystal's structure, with its cell estimated from like compounds, by learned potentials and a fit to DFT's volumes", "space_group": "P2_1/c", "cell": {"a": 6.464, "b": 6.659, "c": 11.259, "beta": 125.01}, "sites": [["Ra", "2a", 0, 0, 0], ["Ra", "4e", 0.2317, 0.0417, 0.7445], ["U", "2d", 0.5, 0, 0.5], ["O", "4e", 0.1879, 0.1748, 0.4569], ["O", "4e", 0.2558, 0.7409, 0.4283], ["O", "4e", 0.3891, 0.0565, 0.283]]}}, "values": {"formation_energy_eV_per_atom": -3.173, "energy_above_hull_meV_per_atom": 0, "cohesive_energy_eV_per_atom": 5.86, "band_gap_eV": 2.34, "gap_is_direct": false, "least_direct_gap_eV": 2.37, "density_g_per_cm3": 8.5, "volume_Å3_per_atom": 19.78, "magnetic_order": "none", "formation_energy_with_spin_orbit_eV_per_atom": -3.2, "band_gap_with_spin_orbit_eV": 1.87, "least_direct_gap_with_spin_orbit_eV": 1.9, "dimensions_of_bonding": 3, "is_polar": false, "nearest_neighbours_Å": {"U–O": 2.08, "Ra–O": 2.68}, "neighbours": {"Ra1": "6 O (2 at 2.68, 2 at 2.73 and 2 at 2.75 Å) [RaO₆ octahedron, angles 84 to 96°]", "Ra2": "8 O at 2.74 to 3.45 Å [2 more O at 3.87 to 3.98 Å]", "U": "6 O (2 at 2.08, 2 at 2.10 and 2 at 2.11 Å) [UO₆ octahedron]", "O1": "1 U at 2.08 Å and 4 Ra (2 at 2.68 to 2.78 and 2 at 3.17 to 3.27 Å)", "O2": "1 U at 2.11 Å and 4 Ra (2 at 2.75, 1 at 3.00 and 1 at 3.45 Å)", "O3": "1 U at 2.10 Å and 3 Ra (1 at 2.73, 1 at 2.74 and 1 at 2.85 Å)"}, "shortest_distances_of_other_pairs_Å": {"Ra–Ra": 3.82, "Ra–U": 3.85}, "lowest_mixture_of_other_formulas": [{"formula": "Ra2UO5", "space_group": "C2/c", "share_of_atoms": 0.8, "formation_energy_eV_per_atom": -3.276, "structure_is_by_analogy": true}, {"formula": "RaO", "space_group": "Fm-3m", "share_of_atoms": 0.2, "formation_energy_eV_per_atom": -2.527, "structure_is_by_analogy": true}], "energy_above_that_mixture_meV_per_atom": -47}, "notes_on_the_results": {"notes": ["Through its 6 O, Ra1 shares faces with 2 Ra, edges with 4 Ra, and corners with 2 Ra (Ra–O–Ra 102°) and 6 U. Through its 8 O, Ra2 shares faces with 1 Ra and 1 U, edges with 6 Ra and 2 U, and corners with 7 Ra and 1 U. Through its 6 O, U shares faces with 2 Ra, edges with 4 Ra, and corners with 8 Ra.", "Another structure of this formula, one built by analogy with a form of Ca₃UO₆, in space group R-3, lies 27 meV per atom above the crystal.", "The relaxed crystal is itself among the listed phases, one built by analogy with a form of Sr₃UO₆.", "No moments survive from a start with parallel spins.", "The band gap is indirect, from Γ to the zone-boundary point k = (0.5, 0, −1). The least direct gap lies at Γ. Here k is in the reciprocal axes of the conventional cell."]}, "run_times": {"relaxation_and_ground_state": ["r²SCAN single point, 2 runs (20 atoms): 28 s (18 k-points) and 1.9 min (24 k-points, spin-polarised) on 4 vCPUs (Intel Xeon).", "r²SCAN single point (20 atoms, 96 k-points): 21 s on 16 vCPUs (Intel Xeon).", "r²SCAN relaxation (20 atoms, 24 k-points, 6 steps): 59 s on 16 vCPUs (Intel Xeon).", "r²SCAN single point with band energies, 2 runs (20 atoms, 24 k-points): 31 s (bands at 26 k-points) and 63 s (bands at 79 k-points) on 16 vCPUs (Intel Xeon).", "r²SCAN+SOC single point with band energies, 2 runs (20 atoms, 18 k-points): 72 s (bands at 14 k-points) and 19 min (with a search for the band edges over many further k-points) on 16 vCPUs.", "Together these used 6.3 vCPU-hours."]}}